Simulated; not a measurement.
{"formula": "Hf3Fe8Ge", "space_group": "R3m", "property": "orbital make-up of the electronic states", "method": {"name": "r²SCAN, with Löwdin's projections of the states", "program": "our DFT code", "known_error": "In our tests on 61 crystals, our DFT code and VASP agreed within 0.05 eV on a centre and 1 point on a share nine times in ten, but another choice of orbitals often changes a share by 10 to 60% of itself, and typically moves a centre by 0.1 eV, or by 0.3 for an early metal's d and 0.7 for a metal's p."}, "notes": ["Our DFT code projects the states on free atoms' orbitals, made orthogonal by Löwdin's method, and our own script averages over energy, so counts and shares are approximate.", "A shell's centre is the mean energy of the middle 80% of its filled states, over all its element's atoms, and its marks are the means around their 10% and 90% points. Its count includes its share of the bonds, so a formally empty shell has one too.", "Energies are from the Fermi level, and states are counted down to −12 eV, or −17 for Hf 5d, Ge 4s and Ge 4p. A shell may have gaps between its marks, so its centre is a mean and needn't be a level. Weight in a distant band can pull a mark far out, and the centre too.", "Densities of states are of both spins, and are converged to about 5%, except beside narrow peaks and in dips. Those at the Fermi level are averaged over about 0.1 eV, so beside a steep edge they take in its tail.", "The rest of the states lies in shells that aren't named, such as most elements' outer s, or in no orbital, as between the atoms. Most metals' empty p shells aren't projected on, so their neighbours' counts and shares take in part of that weight.", "These states are calculated without spin–orbit coupling, which would split Hf 5d.", "The remaining notes are on the crystal's structure and ground state.", "r²SCAN puts the magnetic metals Cr, Fe and Co too low in energy beside many of their compounds, so one that has been made can seem unstable, most of all where that element is among its competing phases.", "r²SCAN can give a metal moments that are too large, or that the real one lacks, and can choose the wrong order."], "values": {"filled_shells": {"Hf 5d": {"electrons_per_atom": 3.2, "centre_eV": -2.44, "lower_mark_eV": -4.9, "upper_mark_eV": -0.6}, "Fe 3d": {"electrons_per_atom": 6.8, "centre_eV": -2.41, "lower_mark_eV": -4.3, "upper_mark_eV": -0.8}, "Ge 4s": {"electrons_per_atom": 1.5, "centre_eV": -9.21, "lower_mark_eV": -10.3, "upper_mark_eV": -3.6}, "Ge 4p": {"electrons_per_atom": 3.2, "centre_eV": -3.83, "lower_mark_eV": -6.2, "upper_mark_eV": -0.9}}, "states_at_the_fermi_level_per_eV_per_atom": 0.4, "mean_states_per_eV_per_atom_in_ranges_from_the_fermi_level": {"−1.5 to 0 eV": 1.19, "−0.3 to 0 eV": 0.64, "0 to 0.3 eV": 0.44, "0 to 1.5 eV": 0.7}, "shares_at_the_fermi_level_percent": {"Fe 3d": 55, "Hf 5d": 18, "Ge 4p": 6, "Ge 4s": 1, "the rest": 20}, "states_at_the_fermi_level_per_eV_per_atom_of_its_element": {"Hf 5d": 0.29, "Fe 3d": 0.33, "Ge 4s": 0.036, "Ge 4p": 0.29}}, "structure": {"cell": {"a": 4.928, "c": 24.026}, "sites": [["Hf", "3a", 0, 0, 0], ["Hf", "3a", 0, 0, 0.1273], ["Hf", "3a", 0, 0, 0.5065], ["Fe", "3a", 0, 0, 0.3145], ["Fe", "3a", 0, 0, 0.8149], ["Fe", "9b", 0.1664, 0.8336, 0.398], ["Fe", "9b", 0.1675, 0.8325, 0.8983], ["Ge", "3a", 0, 0, 0.6306]], "relaxed_in": "r²SCAN", "starting_structure": "a calculated one from the Alexandria database"}, "ground_state": {"method": "r²SCAN", "program": "our DFT code", "energy_above_hull_meV_per_atom": 91, "magnetic_order": "ferrimagnetic"}, "notes_on_the_results": {"notes": ["Within 1.5 eV of the Fermi level the density of states, per eV and atom and averaged over about 0.1 eV, is highest (1.95) at −1.30 eV. It stays above half of that from −1.83 to −0.63 eV, which reaches beyond those 1.5 eV. Within 1.5 eV of the Fermi level it is lowest (0.35) at +0.50 eV."]}, "run_times": {"this_property": ["Our DFT code, r²SCAN single point with density of states (12 atoms, 9×9×9 k-mesh, 16×16×16 k-mesh for the density of states, spin-polarised): 2.7 min on 16 vCPUs (AMD EPYC)."]}}